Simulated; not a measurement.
{"formula": "MgV2O6", "space_group": "C2/m", "property": "point defect", "of": {"defect": "Cl on O's site", "site": ["O", "4i", 0.3488, 0, 0.8853]}, "method": {"name": "HSE06 supercell at one k-point, with the atoms held where r²SCAN left them after a search in PBEsol, and corrected for its size", "program": "VASP 6.6.1, with our DFT code for the band gap and the permittivities, and pydefect 0.10.1 for the correction", "known_error": "Twenty donors' levels were 0.13 eV from measured ones on average, but the eight deeper than 0.1 eV were 0.3 off and the worst 1.2."}, "notes": ["Charges from +1 to −1 were calculated, in a supercell of 72 atoms whose images lie 9.7 Å apart. There, at one mean-value k-point, away from Γ, VASP relaxed nine defect structures with PBEsol, and then, with r²SCAN, the best at each charge that the defect held. A relaxation stops, often at its first step in the second functional, once it is predicted to gain under 4 meV more in the first or 8 meV in the second, and that gain is counted. One that runs out of steps may have up to 50 meV left. The size correction (after Kumagai and Oba) uses a static permittivity of 8.1 to 19.4 by axis. Of three sites it is on the one that is lowest at a charge of +1, by 0.66 and 1.79 eV in PBEsol. Its other charges were started only there, and on another site its levels may differ.", "Only the nearest neighbours are listed, so longer bonds may be left out.", "In such a compound of V, HSE06's gap may be too wide as well as too narrow, and the levels' depths err with it.", "The remaining notes are on the crystal's structure and ground state.", "A real form can lie above another if it is made at high pressure or temperature. DFT can also misrank two forms, as r²SCAN puts rutile above anatase, and hcp Co above bcc.", "In our tests on thirteen oxides of pentavalent V, the gap in r²SCAN was from 13% narrower than the measured one to 30% wider, and more often wider."], "caution": "Some of these results are doubtful; see the notes after them.", "values": {"host_band_gap_eV": 4.16, "stable_charges": [1, 0], "transition_levels": [{"charges": "+1/0", "above_valence_band_eV": 2.33, "below_conduction_band_eV": 1.83}]}, "structure": {"cell": {"a": 9.327, "b": 3.439, "c": 6.784, "beta": 111.58}, "sites": [["Mg", "2a", 0, 0, 0], ["V", "4i", 0.1952, 0, 0.6596], ["O", "4i", 0.0416, 0, 0.7267], ["O", "4i", 0.3085, 0, 0.4364], ["O", "4i", 0.3488, 0, 0.8853]], "relaxed_in": "r²SCAN", "starting_structure": "a measured one from the Crystallography Open Database"}, "ground_state": {"method": "r²SCAN", "program": "our DFT code", "energy_above_hull_meV_per_atom": 13, "magnetic_order": "none"}, "notes_on_the_results": {"notes": ["VASP then ran HSE06 on three of the defect's structures and on the perfect cell, with the atoms held. Those are the states that were stable in r²SCAN or might become so, and the hybrid hasn't tested any other charge. The valence-band top is the perfect cell's highest level, moved by r²SCAN's step from its k-point to the true top, and the gap of 4.2 eV is HSE06's by our DFT code.", "As the Fermi level rises through the gap, the defect's charge goes from +1 to 0. (+1/0) lies 2.33 eV above the valence-band top and 1.83 eV below the conduction-band bottom. No negative state was found to be stable in the gap.", "Counting from the valence-band top, the study from r²SCAN's energies, in the same gap, has (+1/0) at 2.65 eV.", "At a charge of +1, it has 1 V at 2.38 Å, 2 Mg at 2.42 to 2.45 Å and 4 O at 2.80 to 2.87 Å, where O had 1 V at 1.67 Å, 2 Mg at 2.18 Å and 4 O at 2.66 to 2.74 Å. At a charge of 0, with one unpaired electron and 77% of the atoms' spin on one V, it has 1 V at 2.33 Å, 2 Mg at 2.44 Å and 2 O at 2.80 to 2.82 Å, where O had 1 V at 1.67 Å, 2 Mg at 2.18 Å and 2 O at 2.67 Å.", "At a charge of 0, HSE06 leaves a force of 0.7 eV/Å, net of any in the perfect cell, on an atom, so that state might gain up to some tenths of an eV by relaxing.", "The remaining notes are on the crystal's structure and ground state.", "The crystal lies 13 meV per atom above another structure of this formula, one built by analogy with a form of NiV₂O₆, in space group C2/c."]}, "run_times": {"this_property": ["Our DFT code, r²SCAN single point (9 atoms, 108 k-points): 7 s on 4 vCPUs (AMD EPYC).", "Our DFT code, HSE06 single point with band energies (9 atoms, 108 k-points, bands at 6 k-points): 45 s on 16 vCPUs (AMD EPYC).", "Our DFT code, r²SCAN single point with band energies (9 atoms, 240 k-points, bands at 4 k-points): 8 s on 4 vCPUs (AMD EPYC).", "Our DFT code, r²SCAN DFPT Γ-point phonons, permittivity and Born charges with their ground state (9 atoms, 108 k-points, 108-point k-mesh for the density and further k-points of its own for the field's response): 13 s on 16 vCPUs (AMD EPYC).", "pydefect, finite-size charge corrections, 12 runs: 2 to 4 s each on 4 vCPUs, summing to 31 s.", "Its runs, timed or not, include those on the perfect crystal, and the semilocal search for the defect's structures."]}}